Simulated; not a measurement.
{"material": "amorphous SiO₂/largely crystalline HfO₂ with an oxide layer of 75% Ti and 25% Bi", "family": "dipole layers between amorphous silica and largely crystalline hafnia", "design": {"dopant": "Ti", "codopant": "Bi", "share": 25}, "added_cations_1e14_per_cm2": {"Bi": 1.81, "Ti": 5.44}, "method": "Learned potentials made this structure. NEP89 quenched the two films, and PET-MAD relaxed them, and then, with every mass set to 25 u, melted the middle of the stack at 5000 K, held it at 3200 K for 4.5 ps, cooled it to 1400 K in 9 ps and then to 100 K, and relaxed it. r²SCAN at 500 eV (PAW, Γ point, dipole correction) then relaxed it for up to 12 steps, towards 0.12 eV/Å. Atoms tagged 0 stayed where the potentials put them, and those tagged 2 moved as one body. The undoped stacks' and crystalline oxides' values were calculated beforehand in the DFT code, with the same PAW files. A threshold shift is the vacuum step of a blank, which is the same stack with a layer of HfO₂, less this stack's.", "check_against_measurements": "This method missed its check: for six elements, differences between mean shifts were 0.32 V off, where 0.25 was allowed and predicting no change gives 0.44. That supports a large change's direction, and not its size. The other quantities are unchecked. No measured shift was compared for Bi. Measured with Ti alone, in other stacks: about +0.25 V for 1 nm of its oxide (Maeng et al., Applied Physics Letters 96, 082905, 2010).", "limits": "There is no silicon channel, gate metal or fixed charge, and the layer was put at the interface by hand. The potentials have no explicit long-range electrostatics. PET-MAD's energies favour large dipoles more than r²SCAN's do, so it probably exaggerates differences between layers. The slab's free faces can set its gap. The melt's height is fixed by an assumed volume for each oxide, which the added thickness mostly repeats.", "note": "This is one small glass. Its step scatters from glass to glass by 0.6 to 1.2 V, depending on the layer, so only the mean of many is a prediction. A state's shares are as the DFT code divides it among the atoms, and another division would give other shares.", "zero_of_the_shifts": "The blank only adds HfO₂ to HfO₂, which should shift nothing, yet its vacuum step lies 0.26 ± 0.05 V from that of the stack with no layer, for an unknown cause. So the zero of these shifts is unsure by about that much, and those from the blank were mostly more negative than the measured ones.", "threshold_shift_of_all_cells_V": {"mean": -0.28, "standard_error": 0.057, "cells": 126, "mean_from_the_stack_with_no_layer": -0.018}, "r2SCAN": {"vacuum_step_hafnia_less_silica_eV": -0.867, "slab_gap_eV": 2.874, "highest_filled_state_shares": {"O": 0.94, "Si": 0.04, "Hf": 0.0, "Ti": 0.0, "Bi": 0.01}, "lowest_empty_state_shares": {"O": 0.2, "Si": 0.01, "Hf": 0.03, "Ti": 0.76, "Bi": 0.01}, "threshold_shift_V": -0.55, "largest_force_left_eV_per_angstrom": 0.097, "dopants": {"Bi": {"effective_coordination_number": 2.79, "oxygen_bond_angstrom": 2.078, "share_of_its_oxygens_on_Si": 0.8, "share_of_its_oxygens_on_Hf": 0.0}, "Ti": {"effective_coordination_number": 4.12, "oxygen_bond_angstrom": 1.853, "share_of_its_oxygens_on_Si": 0.36, "share_of_its_oxygens_on_Hf": 0.55}}, "Si_O_Si_bridges": 40, "oxygens_on_one_Si": 17, "O_O_bonds": 0}, "structure_from_the_learned_potentials": {"cell_angstrom": [10.5, 10.5, 29.0], "elements": "O O O O O O Si O O O O O Si Si O O Si O O Si O O Si Si O O O Si O Si Si O O O O O Si O O O Si O O Si Si Si O Si Si Si Si Si O O Si Si O O O O O Si O O Si O O O O O O O Hf O Hf Hf O Hf Hf Hf O Hf O O O O O O O Hf Hf O Hf Hf O O O O Hf O O O Hf O O O O Hf O O O O O Hf O O O Hf Hf Hf O Hf O O O Hf Hf O O O O O O O O O O Hf Hf O O O Hf O Ti O O Ti O O O O Ti O O Bi O Ti O Bi O O O Ti O Ti O", "tags": "11011101000011110100001111110101011001101010001011111001111110011000000121112121222212212121211121221121211211122111211112222122112212222121112211111111111111111111111", "positions_angstrom": [[2.313, 1.928, 9.407], [9.801, 9.883, 16.784], [5.738, 10.232, 6.305], [4.72, 8.954, 16.113], [9.069, 5.115, 13.307], [4.631, 1.005, 10.624], [6.43, 6.566, 7.534], [9.67, 10.025, 13.994], [1.25, 0.537, 7.418], [0.655, 1.933, 5.298], [3.642, 8.702, 6.744], [6.142, 5.999, 9.055], [5.975, 3.254, 13.13], [5.099, 6.785, 10.192], [10.064, 1.338, 9.106], [7.122, 1.118, 11.361], [0.728, 7.141, 7.935], [2.514, 10.071, 10.395], [9.621, 7.134, 5.388], [8.644, 1.46, 8.273], [10.139, 5.967, 7.692], [3.02, 0.403, 5.626], [0.69, 7.341, 16.328], [1.797, 10.087, 11.864], [8.15, 9.312, 11.846], [9.034, 3.014, 11.563], [9.911, 7.702, 12.676], [9.658, 3.634, 12.926], [0.461, 9.756, 5.193], [6.756, 8.482, 12.09], [0.999, 1.764, 8.455], [4.6, 5.247, 10.647], [2.16, 6.698, 7.282], [0.869, 7.312, 9.545], [6.581, 3.577, 11.643], [4.944, 6.432, 6.819], [1.363, 0.512, 5.802], [7.79, 2.487, 9.261], [7.812, 8.873, 15.36], [7.773, 0.113, 8.047], [3.414, 0.677, 9.634], [8.379, 9.39, 5.876], [7.094, 3.023, 14.288], [7.14, 9.61, 6.933], [4.124, 10.233, 6.683], [3.674, 7.267, 7.454], [2.051, 0.93, 12.73], [10.28, 2.947, 6.283], [3.0, 7.356, 12.638], [9.591, 9.309, 12.531], [8.909, 10.044, 15.419], [7.628, 2.578, 10.88], [8.229, 1.016, 15.734], [0.056, 8.493, 7.339], [9.87, 8.713, 5.886], [5.632, 0.727, 11.878], [0.194, 9.983, 11.583], [1.843, 3.361, 17.801], [1.927, 6.221, 11.955], [4.868, 6.426, 16.126], [0.714, 3.741, 12.507], [9.252, 5.818, 6.336], [8.962, 2.128, 6.821], [5.685, 9.703, 12.421], [8.326, 2.587, 15.23], [9.746, 4.379, 5.692], [3.961, 7.389, 9.049], [6.796, 8.162, 7.597], [7.65, 5.815, 6.741], [4.055, 0.388, 8.176], [0.745, 3.134, 7.598], [2.231, 8.789, 12.719], [5.139, 6.619, 22.277], [10.384, 1.403, 18.192], [5.121, 0.345, 18.492], [8.411, 5.06, 17.751], [5.138, 2.735, 23.75], [6.866, 8.16, 19.68], [3.388, 4.031, 23.38], [1.31, 10.486, 17.469], [1.639, 2.736, 23.753], [6.89, 9.282, 23.378], [10.389, 0.252, 21.992], [6.889, 2.782, 21.796], [8.693, 9.352, 19.559], [5.141, 7.988, 23.748], [5.138, 10.428, 23.802], [1.152, 9.415, 19.312], [3.387, 2.781, 21.795], [1.689, 5.577, 18.456], [3.389, 9.282, 23.378], [3.276, 6.902, 14.199], [6.886, 4.032, 23.38], [0.062, 3.011, 19.572], [5.278, 6.78, 20.15], [8.608, 1.525, 20.122], [3.389, 0.254, 21.988], [6.568, 4.279, 18.126], [8.637, 6.618, 22.278], [10.392, 8.032, 21.792], [1.725, 1.734, 20.141], [4.05, 2.054, 17.965], [10.389, 9.279, 23.379], [1.832, 6.155, 16.381], [3.39, 5.504, 21.991], [10.497, 7.223, 17.826], [5.118, 1.511, 20.164], [1.638, 6.618, 22.276], [1.641, 8.696, 16.266], [1.62, 4.281, 20.104], [4.219, 7.428, 11.631], [8.639, 7.987, 23.749], [8.638, 10.428, 23.807], [6.872, 2.905, 19.693], [6.867, 1.489, 18.191], [2.579, 3.597, 14.699], [10.39, 2.779, 21.798], [8.583, 0.455, 18.36], [10.239, 8.013, 19.717], [3.285, 3.047, 19.684], [7.113, 7.413, 13.296], [5.14, 1.368, 22.278], [3.39, 8.031, 21.793], [1.638, 5.177, 23.803], [5.138, 5.178, 23.805], [6.448, 7.853, 16.411], [1.639, 1.368, 22.28], [8.64, 2.737, 23.753], [7.765, 6.199, 15.812], [5.2, 4.09, 20.16], [8.635, 5.177, 23.806], [6.887, 5.504, 21.99], [1.593, 6.958, 20.083], [6.892, 8.032, 21.793], [1.638, 7.986, 23.747], [6.891, 0.256, 21.99], [1.64, 10.427, 23.806], [3.098, 8.591, 19.649], [10.388, 4.032, 23.382], [5.072, 9.309, 19.849], [10.126, 7.178, 15.165], [8.576, 6.867, 20.136], [8.641, 1.369, 22.281], [10.386, 5.504, 21.992], [8.567, 6.677, 14.253], [3.295, 7.425, 18.084], [6.735, 9.4, 17.891], [4.044, 4.982, 14.949], [6.408, 7.71, 10.728], [8.584, 3.961, 19.562], [3.597, 4.89, 18.519], [8.552, 3.544, 16.483], [2.952, 2.725, 16.569], [10.363, 4.725, 18.232], [2.156, 1.147, 16.136], [2.742, 4.673, 10.426], [5.218, 1.792, 13.049], [3.466, 7.706, 16.157], [4.496, 3.842, 16.157], [10.425, 6.346, 11.154], [6.841, 6.789, 18.136], [9.606, 2.645, 14.208], [3.235, 3.313, 11.891], [2.146, 2.733, 13.112], [3.221, 10.127, 18.258], [5.273, 5.414, 18.869], [5.101, 4.53, 13.578]]}, "structure_after_r2SCAN": {"cell_angstrom": [10.5, 10.5, 29.0], "elements": "O O O O O O Si O O O O O Si Si O O Si O O Si O O Si Si O O O Si O Si Si O O O O O Si O O O Si O O Si Si Si O Si Si Si Si Si O O Si Si O O O O O Si O O Si O O O O O O O Hf O Hf Hf O Hf Hf Hf O Hf O O O O O O O Hf Hf O Hf Hf O O O O Hf O O O Hf O O O O Hf O O O O O Hf O O O Hf Hf Hf O Hf O O O Hf Hf O O O O O O O O O O Hf Hf O O O Hf O Ti O O Ti O O O O Ti O O Bi O Ti O Bi O O O Ti O Ti O", "tags": "11011101000011110100001111110101011001101010001011111001111110011000000121112121222212212121211121221121211211122111211112222122112212222121112211111111111111111111111", "positions_angstrom": [[2.3, 1.902, 9.401], [9.705, 9.434, 16.578], [5.738, 10.232, 6.305], [4.608, 8.59, 15.97], [8.907, 4.836, 12.982], [4.363, 0.765, 10.73], [6.43, 6.566, 7.534], [9.79, 9.674, 13.852], [1.25, 0.537, 7.418], [0.655, 1.933, 5.298], [3.642, 8.702, 6.744], [6.142, 5.999, 9.055], [5.954, 3.072, 13.086], [5.057, 6.736, 10.179], [10.062, 1.352, 9.1], [6.866, 0.888, 11.161], [0.728, 7.141, 7.935], [2.263, 9.921, 10.1], [9.621, 7.134, 5.388], [8.644, 1.46, 8.273], [10.139, 5.967, 7.692], [3.02, 0.403, 5.626], [0.527, 6.852, 16.037], [1.557, 9.894, 11.577], [7.93, 9.25, 12.038], [8.922, 2.53, 11.542], [9.634, 7.434, 12.346], [9.581, 3.369, 12.748], [0.461, 9.756, 5.193], [6.567, 8.358, 12.154], [0.999, 1.764, 8.455], [4.603, 5.163, 10.586], [2.16, 6.698, 7.282], [0.849, 7.269, 9.539], [6.525, 3.385, 11.584], [4.944, 6.432, 6.819], [1.363, 0.512, 5.802], [7.726, 2.441, 9.217], [7.743, 8.606, 15.118], [7.773, 0.113, 8.047], [3.29, 0.56, 9.587], [8.379, 9.39, 5.876], [7.138, 2.793, 14.16], [7.14, 9.61, 6.933], [4.124, 10.233, 6.683], [3.674, 7.267, 7.454], [1.826, 0.756, 12.407], [10.28, 2.947, 6.283], [2.832, 7.217, 12.49], [9.463, 9.066, 12.377], [8.893, 9.717, 15.19], [7.492, 2.332, 10.819], [8.28, 0.722, 15.478], [0.056, 8.493, 7.339], [9.87, 8.713, 5.886], [5.458, 0.54, 11.89], [-0.042, 9.746, 11.321], [1.669, 2.779, 17.476], [1.838, 6.029, 11.806], [4.702, 6.033, 15.874], [0.597, 3.587, 12.212], [9.252, 5.818, 6.336], [8.962, 2.128, 6.821], [5.491, 9.555, 12.524], [8.379, 2.328, 15.093], [9.746, 4.379, 5.692], [3.961, 7.389, 9.049], [6.796, 8.162, 7.597], [7.65, 5.815, 6.741], [4.055, 0.388, 8.176], [0.745, 3.134, 7.598], [2.014, 8.62, 12.45], [4.979, 5.985, 21.923], [10.171, 0.939, 17.951], [4.978, -0.236, 18.087], [8.366, 4.709, 17.727], [4.978, 2.101, 23.397], [6.702, 7.633, 19.344], [3.229, 3.397, 23.027], [1.14, 10.078, 17.32], [1.479, 2.101, 23.399], [6.73, 8.648, 23.024], [10.229, -0.382, 21.638], [6.729, 2.147, 21.442], [8.537, 8.75, 19.286], [4.982, 7.353, 23.394], [4.979, 9.793, 23.449], [0.961, 8.837, 19.027], [3.227, 2.146, 21.442], [1.664, 5.039, 18.16], [3.229, 8.647, 23.024], [3.064, 6.8, 14.05], [6.727, 3.397, 23.026], [-0.02, 2.516, 19.28], [5.136, 6.197, 19.818], [8.333, 0.894, 19.824], [3.229, -0.381, 21.635], [6.516, 3.832, 17.884], [8.477, 5.983, 21.924], [10.232, 7.398, 21.438], [1.606, 1.109, 19.741], [3.922, 1.488, 17.577], [10.229, 8.645, 23.026], [1.659, 5.658, 16.106], [3.23, 4.87, 21.637], [10.162, 6.69, 17.436], [4.958, 0.919, 19.791], [1.479, 5.983, 21.922], [1.484, 8.206, 16.116], [1.616, 3.696, 19.797], [4.131, 7.305, 11.594], [8.48, 7.352, 23.395], [8.479, 9.794, 23.454], [6.718, 2.343, 19.352], [6.708, 0.986, 17.819], [2.402, 3.236, 14.504], [10.23, 2.145, 21.444], [8.389, -0.097, 18.093], [10.071, 7.424, 19.366], [3.196, 2.426, 19.329], [6.833, 7.17, 13.261], [4.98, 0.734, 21.924], [3.23, 7.396, 21.44], [1.479, 4.543, 23.45], [4.979, 4.543, 23.451], [6.361, 7.451, 16.051], [1.479, 0.733, 21.926], [8.48, 2.102, 23.399], [7.678, 5.866, 15.504], [5.031, 3.512, 19.815], [8.475, 4.543, 23.453], [6.728, 4.869, 21.637], [1.43, 6.385, 19.748], [6.733, 7.398, 21.439], [1.479, 7.351, 23.393], [6.732, -0.379, 21.636], [1.48, 9.792, 23.452], [2.929, 8.055, 19.362], [10.228, 3.397, 23.028], [4.93, 8.729, 19.471], [10.07, 6.787, 14.772], [8.421, 6.185, 19.698], [8.481, 0.734, 21.927], [10.227, 4.869, 21.639], [8.435, 6.361, 13.981], [3.134, 6.863, 17.835], [6.667, 8.932, 17.593], [3.924, 4.566, 14.846], [6.303, 7.722, 10.705], [8.48, 3.359, 19.32], [3.511, 4.259, 18.078], [8.576, 3.257, 16.36], [2.781, 2.18, 16.228], [10.306, 4.289, 18.14], [1.977, 0.618, 15.844], [2.764, 4.558, 10.301], [5.14, 1.648, 13.039], [3.306, 7.372, 15.913], [4.441, 3.275, 15.821], [10.344, 6.08, 10.944], [6.664, 6.348, 17.772], [9.681, 2.483, 14.099], [3.172, 3.183, 11.775], [1.979, 2.527, 12.859], [3.043, 9.61, 18.021], [5.139, 4.873, 18.53], [5.077, 4.36, 13.486]]}, "run_times": ["melt and quench of 2 cells with the learned potential PET-MAD, 64 runs (167 atoms): 2,158 to 6,281 s each on 4 vCPUs (AMD EPYC, Intel Xeon).", "r²SCAN relaxation, 128 runs (167 atoms): 103 to 1,185 s each on 16 vCPUs (AMD EPYC, Intel Xeon).", "HSE06 single point, 4 runs (167 atoms): 488 to 725 s each on 16 vCPUs (AMD EPYC, Intel Xeon)."]}